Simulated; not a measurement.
{"formula": "TiNb2Al2", "space_group": "P4/mbm", "property": "orbital make-up of the electronic states", "method": {"name": "r²SCAN, with Löwdin's projections of the states", "program": "our DFT code", "known_error": "In our tests on 61 crystals, our DFT code and VASP agreed within 0.05 eV on a centre and 1 point on a share nine times in ten, but another choice of orbitals often changes a share by 10 to 60% of itself, and typically moves a centre by 0.1 eV, or by 0.3 for an early metal's d and 0.7 for a metal's p."}, "notes": ["Our DFT code projects the states on free atoms' orbitals, made orthogonal by Löwdin's method, and our own script averages over energy, so counts and shares are approximate.", "A shell's centre is the mean energy of the middle 80% of its filled states, over all its element's atoms, and its marks are the means around their 10% and 90% points. Its count includes its share of the bonds, so a formally empty shell has one too.", "Energies are from the Fermi level, and states are counted down to −17 eV. A shell may have gaps between its marks, so its centre is a mean and needn't be a level. Weight in a distant band can pull a mark far out, and the centre too.", "Densities of states are of both spins, and are converged to about 5%, except beside narrow peaks and in dips. Those at the Fermi level are averaged over about 0.1 eV, so beside a steep edge they take in its tail.", "The rest of the states lies in shells that aren't named, such as most elements' outer s, or in no orbital, as between the atoms. Most metals' empty p shells aren't projected on, so their neighbours' counts and shares take in part of that weight."], "structure": {"cell": {"a": 7.009, "c": 3.461}, "sites": [["Ti", "2a", 0, 0, 0], ["Nb", "4h", 0.1733, 0.6733, 0.5], ["Al", "4g", 0.3737, 0.8737, 0]], "relaxed_in": "r²SCAN", "starting_structure": "a calculated one from the Alexandria database"}, "values": {"filled_shells": {"Ti 3d": {"electrons_per_atom": 2.7, "centre_eV": -0.99, "lower_mark_eV": -3.0, "upper_mark_eV": -0.2}, "Nb 4d": {"electrons_per_atom": 4.5, "centre_eV": -1.54, "lower_mark_eV": -4.1, "upper_mark_eV": -0.3}, "Al 3p": {"electrons_per_atom": 2.2, "centre_eV": -2.31, "lower_mark_eV": -5.3, "upper_mark_eV": -0.8}}, "states_at_the_fermi_level_per_eV_per_atom": 0.69, "mean_states_per_eV_per_atom_in_ranges_from_the_fermi_level": {"−1.5 to 0 eV": 1.23, "−0.3 to 0 eV": 0.99, "0 to 0.3 eV": 0.54, "0 to 1.5 eV": 0.52}, "shares_at_the_fermi_level_percent": {"Nb 4d": 58, "Ti 3d": 28, "Al 3p": 6, "the rest": 8}, "states_at_the_fermi_level_per_eV_per_atom_of_its_element": {"Ti 3d": 0.99, "Nb 4d": 1.0, "Al 3p": 0.097}}, "ground_state": {"method": "r²SCAN", "program": "our DFT code", "energy_above_hull_meV_per_atom": 65, "magnetic_order": "none"}, "notes_on_the_results": {"notes": ["Within 1.5 eV of the Fermi level the density of states, per eV and atom and averaged over about 0.1 eV, is highest (1.52) at −0.85 eV. It stays above half of that from −2.03 to −0.03 eV, which reaches beyond those 1.5 eV. Within 1.5 eV of the Fermi level it is lowest (0.35) at +0.70 eV."]}, "run_times": {"this_property": ["Our DFT code, r²SCAN single point with density of states (10 atoms, 250 k-points, 1,900-point k-mesh for the density of states): 14 s on 16 vCPUs (AMD EPYC)."]}}